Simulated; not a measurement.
{"formula": "LaIrBN", "space_group": "P4/nmm", "property": "electric field gradients and quadrupole couplings", "method": {"name": "r²SCAN", "program": "dft", "known_error": "These runs use's own PAW data, which differ from the ground state's."}, "notes": ["The gradients are for atoms at rest. Vzz is the tensor's principal value of largest size. A coupling is the size of eQVzz/h, for the isotope's tabulated quadrupole moment Q (Stone, IAEA, INDC(NDS)-0833, 2021).", "Spin–orbit coupling is left out, which can move the gradients at and beside Ir. In our tests it moved some heavy elements' by next to nothing, and Bi's in Bi₂Se₃ by over half."], "caution": "Some of these results are doubtful; see the notes after them.", "values": {"sites": {"La": {"Vzz_1e21_V_per_m2": -10.7, "asymmetry": 0.0, "isotope": "139La", "quadrupole_coupling_size_MHz": 53.3, "highest_NQR_line_MHz": 11.4}, "Ir": {"Vzz_1e21_V_per_m2": 55.0, "asymmetry": 0.0, "Vzz_axis": "along c", "isotope": "191Ir", "quadrupole_coupling_size_MHz": 1085, "highest_NQR_line_MHz": 542}, "B": {"Vzz_1e21_V_per_m2": -1.17, "asymmetry": 0.0, "isotope": "11B", "quadrupole_coupling_size_MHz": 1.15, "highest_NQR_line_MHz": 0.576}, "N": {"Vzz_1e21_V_per_m2": -0.55, "asymmetry": 0.0, "isotope": "14N", "quadrupole_coupling_size_MHz": 0.272, "highest_NQR_line_MHz": 0.204}}}, "structure": {"origin_choice": 2, "cell": {"a": 3.878, "c": 7.573}, "sites": [["La", "2c", 0.25, 0.25, 0.3292], ["Ir", "2a", 0.75, 0.25, 0], ["B", "2c", 0.25, 0.25, 0.8561], ["N", "2c", 0.25, 0.25, 0.6591]], "relaxed_in": "r²SCAN", "starting_structure": "a calculated one from the Open Quantum Materials Database"}, "ground_state": {"method": "r²SCAN", "program": "dft", "energy_above_hull_meV_per_atom": 0, "magnetic_order": "none"}, "notes_on_the_results": {"notes": ["By Löwdin's projections in the DFT code, Ir's d orbitals hold 7.92 electrons, and dxy + dx²−y² − (dxz + dyz)/2 − dz² is −0.24, with z along the axis of Vzz. These counts move charge from anions to cations, so they compare only between sites with like neighbours, and to about 0.03 electron. A positive imbalance makes Vzz more positive, but uneven p orbitals, which aren't counted, often outweigh it.", "The gradient at Ir is less sure than the known error says.", "At La, B and N, a coarser mesh of k-points may change the gradient by up to a quarter, or by 0.04 × 10²¹ V/m² where it is small."]}, "run_times": {"this_property": ["r²SCAN single point with electric field gradients (8 atoms, 3,388 k-points): 22 s on 4 vCPUs (Intel Xeon).", "r²SCAN single point with electric field gradients on a coarser k-mesh as a check (8 atoms, 1,536 k-points): 31 s on 4 vCPUs (Intel Xeon).", "r²SCAN single point (8 atoms, 810 k-points): 14 s on 4 vCPUs (AMD EPYC).", "Together these used 4.5 vCPU-minutes."]}}